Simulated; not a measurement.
{"material": "amorphous Hf₂Si₂O₅N₂", "defect": "Sn in place of Si", "method": "These results are calculated by density functional theory, in the hybrid HSE06 unless a key names another functional. The film is modelled by 6 periodic cells, with no surface, which were chosen from 12 for a low energy, a wide gap and few dangling bonds. First the learned potential PET-MAD-S 1.6 quenched them from the melt at about 70 K/ps, with springs to keep hot anions from pairing. r²SCAN then aged each by keeping whichever of over 100 local disturbances lowered it, and r²SCAN+rVV10 relaxed it to zero stress. Plain r²SCAN then relaxed its atoms once more. Each site is a random Si atom of a cell. The film only relaxes about the defect, and isn't melted or annealed with it, so an impurity that was there during growth may be bonded otherwise. Our plane-wave PAW DFT code relaxed each charge at fixed volume and spin, first in r²SCAN (500 eV) from distorted starts and from the neighbouring charges' structures, and then in HSE06 (450 eV) from the best of those, at Γ. Spin–orbit coupling and zero-point motion are left out. Charged cells have Kumagai and Oba's correction, and vertical levels that of Gake et al., both in our own code, with the film's dielectric constants from perturbation theory in r²SCAN, at Γ in one to three of its cells.", "known_error": "In our tests, mostly on vacancies, H and main-group guests in oxides and nitrides, a site's thermodynamic level in HSE06 moved by 0.05 eV in VASP at the same structures (root mean square), by 0.2 in a cell four times as large, and by 0.2 with 60% more starts, which moved a mean of six sites by 0.1. Most hardly moved, and a few by 1 eV or more. Those starts moved HSE06's vertical levels by 0.4 eV, and formation energies in both HSE06 and r²SCAN by 0.2, apart from two sites in Si₃N₄. Where we compared them, HSE06's gaps of such cells lay from about 1.5 eV under measured ones (SiO₂ and AlN) to about 1 over (Nb₂O₅), so whether a level near an edge is in a real film's gap isn't settled.", "check_against_measurements": "We found no measured level of an identified defect in an amorphous nitride. In HSE06, eleven vertical levels in amorphous oxides were 0.9 eV from measured absorption, photoemission and detrapping energies (root mean square), which misses our bar of 0.6, though an absorption also has the attraction that these leave out. The error in a change was 1.2 eV, against 2.1 for predicting none. HSE06's thermodynamic levels in two silicate glasses failed against redox potentials in melts: under 80% of pairs were in order, and changes were worse than predicting none. A melt compensates each charge and these cells don't, and the errors follow the defect's charge, by about 1 eV for each unit.", "definitions": "A level is the Fermi level at which two relaxed charges are equal in energy, whatever barrier lies between them. A vertical level keeps the atoms of its first charge, and has no attraction between electron and hole. Each method's edges are its own highest filled and lowest empty levels of the same cell with nothing added. They can be tail states, and they and the film's own traps can lie on the miscoordinated atoms that a fast quench leaves. U is the level at which a charge gains an electron less that at which it loses one. It is given only at sites where every carrier is on or beside the defect, and the spin on the Sn changes in both steps with no bond between anions made or broken, so its mean needn't be the difference of the mean levels. A carrier counts as spread if under about half of it lies in a sphere of 15 atoms' volume. So small a cell can't hold a shallow, hydrogen-like state. A state with no unpaired electron is spin-restricted. Each method has its own state of each charge, which is the lowest that it found, except that one with a spread carrier has to be 0.7 eV lower to count, and one with a carrier trapped elsewhere 0.5 eV. Charges that weren't tried can be lower, as the film itself can trap further carriers. A bond is any contact within 0.45 Å of the covalent radii's sum that no third atom bridges at over 80°. Formation energies have the Fermi level at the method's own valence edge, and exchange atoms with grey Sn and Si. They leave out what the glass itself gained, where undoing the defect shows a gain. If the Sn held all the change, its formal valence would be the charge plus 4. An atom's spin or share is that in its Voronoi cell.", "charges_tried": ["+1", "0", "−1", "−2"], "site": "4 of 6", "place_angstrom": [6.72, 6.01, -0.08], "bonds_of_the_Si_that_was_there_in_r2scan": "N at 1.71, N at 1.73, N at 1.75, N at 1.80 Å", "the_host_cells_atoms_by_number_of_bonds_in_r2scan": {"Hf": {"5": 7, "6": 10, "7": 2, "9": 1}, "N": {"3": 12, "4": 8}, "O": {"2": 21, "3": 29}, "Si": {"4": 19, "5": 1}}, "structure_before_relaxing_made_from_the_r2scan_host": {"lattice_angstrom": [[10.876, -0.064, -0.208], [-0.064, 11.077, -0.252], [-0.207, -0.256, 11.695]], "positions_angstrom": {"Hf1": [4.78, 10.76, 4.33], "Hf2": [4.6, 4.97, 7.13], "Hf3": [8.33, 6.34, 6.22], "Hf4": [5.16, 3.08, 9.85], "Hf5": [0.09, 10.51, 6.63], "Hf6": [8.18, 7.62, 2.85], "Hf7": [7.34, 10.61, 2.22], "Hf8": [6.65, -0.38, 10.93], "Hf9": [1.3, 1.28, 0.93], "Hf10": [2.22, 3.99, 10.44], "Hf11": [4.92, 8.63, 1.07], "Hf12": [3.78, 6.69, 9.64], "Hf13": [10.32, 2.46, 8.62], "Hf14": [0.69, 7.73, 10.58], "Hf15": [10.52, 0.1, 3.29], "Hf16": [7.01, 2.77, 0.82], "Hf17": [1.5, 6.82, 6.31], "Hf18": [8.03, 11.08, 7.68], "Hf19": [4.77, 5.28, 1.6], "Hf20": [4.99, 7.99, 6.64], "N21": [1.23, 8.74, 6.93], "N22": [5.94, 4.15, 11.49], "N23": [5.22, 6.91, -0.14], "N24": [10.38, 5.94, 6.03], "N25": [1.42, 2.44, 9.31], "N26": [2.34, 0.2, 10.92], "N27": [2.92, 3.88, 3.04], "N28": [2.6, 6.42, 4.58], "N29": [2.5, 8.68, 9.62], "N30": [9.64, 3.83, 10.02], "N31": [3.97, 4.68, 9.17], "N32": [8.99, 10.16, 6.06], "N33": [3.35, 6.75, 7.4], "N34": [7.63, 6.15, 10.36], "N35": [4.21, 8.77, 4.86], "N36": [0.73, 7.76, 0.91], "N37": [2.93, 9.2, 0.6], "N38": [7.1, 5.98, 1.68], "N39": [9.95, 5.52, 0.33], "N40": [0.99, 3.45, 0.55], "O41": [4.41, 1.54, 3.95], "O42": [8.0, 5.79, 4.16], "O43": [3.06, 1.56, 1.74], "O44": [8.05, 7.36, 7.91], "O45": [10.43, 0.84, 11.08], "O46": [8.97, 2.98, 0.71], "O47": [1.92, 6.05, 10.22], "O48": [5.91, 6.26, 6.28], "O49": [10.16, 6.56, 9.58], "O50": [6.83, 10.48, 4.31], "O51": [2.95, 5.06, 0.72], "O52": [0.26, 1.72, 2.59], "O53": [1.83, -0.13, 8.32], "O54": [3.73, 4.13, 5.65], "O55": [3.91, 1.2, 8.81], "O56": [4.19, 7.27, 2.45], "O57": [6.6, 0.81, 1.16], "O58": [8.64, 1.17, 3.49], "O59": [5.48, 5.11, 3.51], "O60": [5.2, 10.19, 2.43], "O61": [0.64, 0.15, 5.17], "O62": [4.99, 0.52, 6.43], "O63": [2.11, 8.69, 3.16], "O64": [3.95, 9.69, 7.68], "O65": [9.67, 3.47, 4.57], "O66": [7.55, 3.47, 2.97], "O67": [4.72, 9.78, 11.01], "O68": [9.97, 7.06, 2.67], "O69": [0.77, 10.41, 1.72], "O70": [10.16, 0.51, 8.09], "O71": [6.14, -0.03, 8.81], "O72": [5.58, 7.3, 8.75], "O73": [7.81, 8.03, 4.84], "O74": [7.32, 2.53, 5.41], "O75": [7.0, 8.71, 1.55], "O76": [5.14, 3.16, 1.84], "O77": [10.6, 3.35, 6.96], "O78": [6.58, 9.43, 6.66], "O79": [10.43, 9.32, 10.37], "O80": [1.26, 4.31, 5.27], "O81": [3.6, 2.69, 10.92], "O82": [8.03, 4.54, 6.93], "O83": [9.02, 9.62, 2.91], "O84": [6.49, 1.7, 10.66], "O85": [7.12, 8.82, 10.09], "O86": [5.87, 3.34, 7.69], "O87": [8.47, -0.17, 9.84], "O88": [0.91, 5.44, 2.44], "O89": [8.6, 10.68, 0.28], "O90": [8.11, 2.01, 7.83], "Si91": [10.18, 3.81, 0.02], "Si92": [-0.07, 6.49, 1.67], "Si93": [9.51, 10.56, 10.77], "Si94": [2.67, 4.69, 4.55], "Si95": [1.86, 4.35, 1.74], "Si96": [8.36, 2.63, 4.15], "Si97": [4.78, 0.11, 7.95], "Si98": [7.03, 5.05, 3.13], "Si99": [7.62, 9.53, 5.4], "Si100": [3.04, 9.82, 10.88], "Si101": [2.33, 9.36, 8.07], "Si102": [9.25, 5.5, 10.38], "Si103": [1.62, 9.0, 1.64], "Si104": [3.32, 7.76, 3.81], "Si105": [7.16, 7.45, 9.27], "Si106": [10.62, 4.28, 5.64], "Si107": [7.31, 3.11, 6.94], "Si108": [2.34, 1.04, 9.47], "Si109": [3.94, 2.45, 2.72], "Sn110": [6.72, 6.01, -0.08]}}, "gap_in_hse06_ev": 4.31, "gap_in_r2scan_ev": 3.32, "levels": [{"charges": "+1/0", "above_valence_edge_in_hse06_ev": 0.93, "below_conduction_edge_in_hse06_ev": 3.39, "above_valence_edge_in_r2scan_ev": 0.32, "notes_on_hse06": ["Here a carrier lies mainly on the film's atoms beyond the defect's first neighbours at charge +1, in a trap that the film has anyway or that the defect made."]}, {"charges": "0/−1", "above_valence_edge_in_hse06_ev": 3.75, "below_conduction_edge_in_hse06_ev": 0.57, "above_valence_edge_in_r2scan_ev": 2.94}, {"charges": "−1/−2", "above_valence_edge_in_hse06_ev": 3.27, "below_conduction_edge_in_hse06_ev": 1.05, "above_valence_edge_in_r2scan_ev": 2.59}, {"charges": "0/−2", "above_valence_edge_in_hse06_ev": 3.51, "below_conduction_edge_in_hse06_ev": 0.81, "above_valence_edge_in_r2scan_ev": 2.76}], "vertical_levels": [{"from_charge": "−1", "to_charge": "0", "above_valence_edge_in_hse06_ev": 2.32, "below_conduction_edge_in_hse06_ev": 1.99}, {"from_charge": "−1", "to_charge": "−2", "above_valence_edge_in_hse06_ev": 4.63, "below_conduction_edge_in_hse06_ev": -0.32, "notes_on_hse06": ["Here it lies within the conduction band."]}, {"from_charge": "−2", "to_charge": "−1", "above_valence_edge_in_hse06_ev": 1.95, "below_conduction_edge_in_hse06_ev": 2.36}], "u_by_charge_in_hse06_ev": {"−1": -0.48}, "states_in_hse06": [{"charge": "+1", "unpaired_electrons": 1, "carriers": "some trapped elsewhere in the film", "lowest_of_the_charges_tried_at_fermi_levels": "below 0.93 eV", "formation_energy_in_r2scan_ev": 3.54, "correction_included_in_hse06_ev": 0.3, "bonds_of_the_added_Sn": "N at 1.97, N at 2.02, N at 2.04, N at 2.04 Å", "atoms_with_most_spin": [{"atom": "N26", "spin": 0.83, "from_the_added_atom_angstrom": 7.0, "bonds": "Si at 1.73, Si at 1.76, Hf at 2.48 Å"}], "other_minima": [{"uncorrected_energy_over_this_in_hse06_ev": 0.57, "unpaired_electrons": 1, "carriers": "on or beside the defect"}, {"uncorrected_energy_over_this_in_hse06_ev": 0.92, "unpaired_electrons": 1}], "unpaired_electrons_tried_in_either_method": [1], "starts": {"HSE06": 3, "r²SCAN": 9}, "largest_force_ev_per_angstrom": 0.025, "relaxed_positions_of_atoms_that_moved_over_0.15_angstrom": {"Hf9": [1.14, 1.36, 1.07], "N22": [5.76, 4.04, 11.54], "N23": [5.04, 7.0, -0.15], "N34": [7.78, 6.13, 9.97], "N38": [6.99, 5.98, 1.89], "N39": [9.93, 5.63, 0.19], "O41": [4.2, 1.46, 3.93], "O43": [2.99, 1.64, 1.63], "O44": [8.11, 7.53, 7.75], "O46": [8.91, 3.11, 0.62], "O49": [10.32, 6.6, 9.39], "O51": [3.03, 4.91, 0.62], "O52": [0.14, 1.75, 2.69], "O53": [1.87, -0.03, 8.45], "O54": [3.57, 4.13, 5.7], "O55": [4.0, 1.25, 8.69], "O59": [5.41, 4.99, 3.62], "O80": [1.16, 4.14, 4.95], "O81": [3.45, 2.44, 10.65], "O88": [1.0, 5.57, 2.28], "Si98": [6.96, 4.98, 3.28], "Si102": [9.39, 5.55, 10.17], "Si105": [7.21, 7.52, 9.1], "Si108": [2.52, 1.29, 9.52], "Sn110": [6.87, 6.11, -0.14]}}, {"charge": "0", "unpaired_electrons": 0, "lowest_of_the_charges_tried_at_fermi_levels": "above 0.93 eV and below 3.51 eV", "formation_energy_in_r2scan_ev": 3.86, "bonds_of_the_added_Sn": "N at 1.97, N at 2.01, N at 2.03, N at 2.04 Å", "unpaired_electrons_tried_in_either_method": [0], "starts": {"HSE06": 1, "r²SCAN": 8}, "largest_force_ev_per_angstrom": 0.016, "relaxed_positions_of_atoms_that_moved_over_0.15_angstrom": {"N23": [5.06, 6.97, -0.14], "N34": [7.82, 6.14, 9.96], "N38": [7.04, 6.03, 1.9], "O44": [8.11, 7.59, 7.77], "O49": [10.37, 6.57, 9.43], "Si98": [6.98, 5.02, 3.27], "Si102": [9.41, 5.53, 10.19], "Si105": [7.23, 7.53, 9.12], "Sn110": [6.92, 6.14, -0.12]}}, {"charge": "−1", "unpaired_electrons": 1, "carriers": "on or beside the defect", "formation_energy_in_r2scan_ev": 6.79, "correction_included_in_hse06_ev": -0.03, "bonds_of_the_added_Sn": "N at 2.09, N at 2.11, N at 2.12, N at 2.18 Å", "atoms_with_most_spin": [{"atom": "Sn110", "spin": 0.39}, {"atom": "N34", "spin": 0.16, "from_the_added_atom_angstrom": 2.1, "bonds": "Si at 1.71, Si at 1.72, Sn at 2.09 Å"}, {"atom": "N38", "spin": 0.13, "from_the_added_atom_angstrom": 2.2, "bonds": "Si at 1.69, Hf at 2.11, Sn at 2.18, Hf at 2.23 Å"}], "unpaired_electrons_tried_in_either_method": [1], "starts": {"HSE06": 1, "r²SCAN": 13}, "largest_force_ev_per_angstrom": 0.026, "relaxed_positions_of_atoms_that_moved_over_0.15_angstrom": {"Hf4": [5.28, 3.19, 9.94], "N23": [5.06, 7.0, -0.13], "N34": [7.76, 6.01, 9.78], "N38": [6.83, 6.05, 2.12], "N39": [9.94, 5.58, 0.13], "O42": [7.95, 5.64, 4.4], "O44": [8.11, 7.63, 7.73], "O49": [10.36, 6.55, 9.39], "O54": [3.55, 4.14, 5.75], "O59": [5.32, 4.9, 3.72], "O68": [9.83, 6.89, 2.59], "O77": [10.72, 3.28, 6.89], "O80": [1.18, 4.18, 5.02], "Si98": [6.87, 4.99, 3.44], "Si102": [9.36, 5.49, 10.1], "Si105": [7.24, 7.5, 9.09], "Sn110": [7.08, 6.34, -0.02]}}, {"charge": "−2", "unpaired_electrons": 0, "carriers": "on or beside the defect", "lowest_of_the_charges_tried_at_fermi_levels": "above 3.51 eV", "formation_energy_in_r2scan_ev": 9.39, "correction_included_in_hse06_ev": 0.19, "bonds_of_the_added_Sn": "N at 2.11, N at 2.19, N at 2.22, N at 2.45 Å", "other_minima": [{"uncorrected_energy_over_this_in_hse06_ev": 0.78, "unpaired_electrons": 2, "carriers": "some trapped elsewhere in the film"}], "unpaired_electrons_tried_in_either_method": [0, 2], "starts": {"HSE06": 2, "r²SCAN": 21}, "largest_force_ev_per_angstrom": 0.017, "relaxed_positions_of_atoms_that_moved_over_0.15_angstrom": {"Hf3": [8.53, 6.26, 6.3], "Hf4": [5.44, 3.34, 10.04], "Hf6": [8.07, 7.66, 2.61], "Hf7": [7.21, 10.68, 2.29], "Hf10": [2.4, 4.01, 10.43], "Hf12": [3.88, 6.79, 9.74], "Hf13": [10.45, 2.38, 8.6], "Hf19": [4.86, 5.22, 1.72], "N22": [6.09, 4.26, 11.79], "N23": [5.11, 7.03, -0.11], "N24": [10.54, 5.8, 6.05], "N30": [9.72, 3.77, 9.89], "N31": [4.08, 4.77, 9.25], "N34": [7.73, 5.98, 9.79], "N36": [0.59, 7.83, 0.91], "N38": [6.68, 6.19, 2.45], "N39": [10.01, 5.56, 0.08], "O41": [4.27, 1.51, 4.01], "O42": [7.84, 5.29, 4.74], "O44": [8.12, 7.6, 7.73], "O45": [10.45, 0.86, 10.91], "O49": [10.35, 6.53, 9.36], "O50": [6.77, 10.33, 4.31], "O52": [0.11, 1.74, 2.46], "O54": [3.48, 4.11, 5.81], "O56": [4.04, 7.23, 2.49], "O58": [8.5, 1.21, 3.52], "O59": [5.21, 4.74, 3.8], "O60": [5.08, 10.29, 2.48], "O68": [9.79, 6.79, 2.61], "O73": [7.92, 7.88, 4.76], "O74": [7.28, 2.64, 5.51], "O75": [6.84, 8.89, 1.48], "O77": [10.77, 3.21, 6.9], "O80": [1.17, 4.1, 4.94], "O81": [3.82, 2.74, 10.87], "O82": [8.22, 4.53, 7.22], "O83": [8.95, 9.7, 2.79], "O86": [5.94, 3.43, 7.79], "O87": [8.47, -0.27, 9.72], "O88": [0.93, 5.5, 2.28], "Si98": [6.77, 5.01, 3.63], "Si99": [7.62, 9.35, 5.35], "Si102": [9.34, 5.46, 10.06], "Si105": [7.23, 7.47, 9.09], "Si106": [10.7, 4.14, 5.59], "Si107": [7.38, 3.19, 7.06], "Sn110": [7.25, 6.48, 0.08]}}]}